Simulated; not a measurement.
{"formula": "LaSnH", "space_group": "Cmcm", "property": "relaxed structure and formation energy", "method": {"name": "r²SCAN", "program": "dft", "known_error": "On compounds other than oxides and halides in our tests, it missed measured formation enthalpies by 0.06 eV per atom and volumes by 1.6% on average. Its competing phases and elements may have used any of our builds. Put on one zero, their energies agreed within 0.13 meV per atom in nine of ten, but about one magnetic run in fifty ended in another state."}, "notes": ["A learned potential took the relaxation's first steps, and DFT finished it. No distortion of lower symmetry was looked for, except any that an order of spins or orbitals brings, so the crystal may be unstable against one.", "The values with spin–orbit coupling rest on a further run, with no atom moved. All the others leave it out.", "The hull is built from a list of measured and predicted phases of these elements, in the same method. Most of those were relaxed by a learned potential and then loosely by DFT, which in a few left the potential's cell as it was.", "The states at the Fermi level are averaged over about 0.1 eV.", "The formation energy leaves out zero-point energy, which matters with so much hydrogen.", "The formation energy is relative to double hcp La, grey Sn and H₂ molecules.", "Our list of phases has no other structure of this formula, so none was compared."], "values": {"formation_energy_eV_per_atom": -0.829, "energy_above_hull_meV_per_atom": 0, "cohesive_energy_eV_per_atom": 4.01, "band_gap_eV": 0.0, "states_at_fermi_level_per_eV_per_atom": 0.23, "unenhanced_sommerfeld_coefficient_mJ_per_K2_per_mol_of_atoms": 0.54, "density_g_per_cm3": 6.73, "volume_Å3_per_atom": 21.28, "magnetic_order": "none", "formation_energy_with_spin_orbit_eV_per_atom": -0.832, "band_gap_with_spin_orbit_eV": 0.0, "states_at_fermi_level_with_spin_orbit_per_eV_per_atom": 0.23, "dimensions_of_bonding": 3, "is_polar": false, "nearest_neighbours_Å": {"La–H": 2.5, "Sn–Sn": 2.85}, "neighbours": {"La": "4 H (2 at 2.50 and 2 at 2.57 Å), 7 Sn (4 at 3.36, 1 at 3.49 and 2 at 3.65 Å) and 4 La at 3.96 Å", "Sn": "2 Sn at 2.85 Å (103° apart) and 7 La (4 at 3.36, 1 at 3.49 and 2 at 3.65 Å)", "H": "4 La (2 at 2.50 and 2 at 2.57 Å) [HLa₄ tetrahedron, angles 103 to 128°]"}, "lowest_mixture_of_other_formulas": [{"formula": "La3Sn3H2", "space_group": "C2/m", "share_of_atoms": 0.627, "formation_energy_eV_per_atom": -0.851, "structure_is_by_analogy": true}, {"formula": "LaH3", "space_group": "P6_3cm", "share_of_atoms": 0.235, "formation_energy_eV_per_atom": -0.683, "structure_is_by_analogy": true}, {"formula": "La2Sn5", "space_group": "Cmmm", "share_of_atoms": 0.137, "formation_energy_eV_per_atom": -0.641, "structure_is_from": "the Materials Project"}], "energy_above_that_mixture_meV_per_atom": -47}, "structure": {"cell": {"a": 4.493, "b": 12.733, "c": 4.464}, "sites": [["La", "4c", 0, 0.1567, 0.25], ["Sn", "4c", 0, 0.4306, 0.25], ["H", "4c", 0, 0.7424, 0.25]], "relaxed_in": "r²SCAN", "before_relaxation": {"source": "a calculated one from the Alexandria database", "space_group": "Cmcm", "cell": {"a": 4.477, "b": 12.61, "c": 4.478}, "sites": [["La", "4c", 0, 0.1568, 0.25], ["Sn", "4c", 0, 0.4288, 0.25], ["H", "4c", 0, 0.7438, 0.25]]}}, "notes_on_the_results": {"notes": ["Through its 4 H, La shares edges with 4 La, and corners with 4 La (La–H–La 120 to 128°). That count leaves out Sn.", "The relaxed crystal is itself among the listed phases, one from Alexandria.", "No lower state came from starting with parallel spins.", "Its electrons could fill whole bands, but these overlap the next by at least 0.96 eV."]}, "run_times": {"relaxation_and_ground_state": ["The learned potential PET-MAD, first guess at the structure, which DFT may not use (6 atoms): 10 s on 4 vCPUs (Intel Xeon).", "r²SCAN single point, 5 runs (6 atoms): from 12 s (256 k-points, light settings) to 24 s (672 k-points) on 4 vCPUs (Intel Xeon), summing to 83 s.", "r²SCAN relaxation (6 atoms, 288 k-points, 6 steps): 25 s on 4 vCPUs (Intel Xeon).", "r²SCAN single point with band energies (6 atoms, 324 k-points, bands at 301 k-points): 7 s on 16 vCPUs (Intel Xeon).", "r²SCAN single point with density of states (6 atoms, 192 k-points, 1,536-point k-mesh for the density of states): 18 s on 4 vCPUs (Intel Xeon).", "r²SCAN+SOC single point with density of states (6 atoms, 192 k-points, 1,536-point k-mesh for the density of states): 20 s on 16 vCPUs (Intel Xeon).", "Together these used 16 vCPU-minutes."]}}